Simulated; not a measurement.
{"formula": "C6H16I2N2Pd", "space_group": "C2/c", "property": "relaxed structure and formation energy", "method": {"name": "r²SCAN+rVV10", "program": "dft", "known_error": "On molecular and organic crystals with hydrogen in our tests, none with a Hubbard U, it put 14 formation energies 0.1 eV per atom below their measured enthalpies, and made volumes 5% too small, on average. Its competing phases and elements may have used any of our builds. Put on one zero, their energies agreed within 0.13 meV per atom in nine of ten, but about one magnetic run in fifty ended in another state."}, "notes": ["A learned potential took the relaxation's first steps, and DFT finished it. No distortion of lower symmetry was looked for, except any that an order of spins or orbitals brings, so the crystal may be unstable against one.", "The values with spin–orbit coupling rest on a further run, with no atom moved. All the others leave it out.", "The hull is built from a list of measured and predicted phases of these elements, in the same method. Most of those were relaxed by a learned potential and then loosely by DFT, which in a few left the potential's cell as it was.", "In our tests the cohesive energies of 22 transition metals missed by 0.4 eV per atom on average, and a compound carries its elements' errors in proportion.", "The formation energy leaves out zero-point energy, which matters with so much hydrogen.", "The cohesive energy is relative to free atoms, and not to free molecules.", "An organic compound can lie far above the hull and still keep, since its bonds change only over high barriers.", "The groups are judged by their atoms' distances, and leave out bonds to metals.", "A label such as H1 counts that element's sites, in the structure's order.", "Our list of phases has no other structure of this formula, so none was compared."], "caution": "Some of these results are doubtful; see the notes after them.", "values": {"formation_energy_eV_per_atom": -0.179, "energy_above_hull_meV_per_atom": 138, "cohesive_energy_eV_per_atom": 3.9, "band_gap_eV": 1.91, "gap_is_direct": true, "least_direct_gap_eV": 1.91, "density_g_per_cm3": 2.75, "volume_Å3_per_atom": 10.65, "magnetic_order": "none", "formation_energy_with_spin_orbit_eV_per_atom": -0.177, "band_gap_with_spin_orbit_eV": 1.81, "least_direct_gap_with_spin_orbit_eV": 1.81, "covalent_groups_of_non_metals_per_formula_unit": {"C6H16N2": 1}, "dimensions_of_bonding": 0, "is_polar": false, "nearest_neighbours_Å": {"H–C": 1.09, "N–C": 1.48, "N–Pd": 2.13, "Pd–I": 2.61}, "neighbours": {"N": "3 C (2 at 1.48 and 1 at 1.49 Å) and 1 Pd at 2.13 Å", "H1, H2, H3, H4, H5, H6, H7 and H8": "1 C at 1.09 to 1.10 Å", "Pd": "2 N at 2.13 Å (84° apart) and 2 I at 2.61 Å [PdN₂I₂ square, angles 84 to 94°]", "C1": "2 H at 1.09 and 1.10 Å (108° apart), 1 N at 1.49 Å and 1 C at 1.50 Å (N–C–C 110°)", "C2 and C3": "3 H at 1.09 to 1.10 Å and 1 N at 1.48 Å", "I": "1 Pd at 2.61 Å"}, "shortest_distances_of_other_pairs_Å": {"Pd–C": 2.9}, "lowest_mixture_of_other_formulas": [{"formula": "NH4I", "space_group": "P4/nmm", "share_of_atoms": 0.444, "formation_energy_eV_per_atom": -0.499, "structure_is_from": "the Materials Project"}, {"formula": "CH4", "space_group": "I-43m", "share_of_atoms": 0.37, "formation_energy_eV_per_atom": -0.258, "structure_is_from": "the Materials Project"}, {"formula": "C", "share_of_atoms": 0.148}, {"formula": "Pd", "share_of_atoms": 0.037}], "energy_above_that_mixture_meV_per_atom": 138}, "measured": ["Measured at 100 K: a = 7.927 Å, b = 14.691 Å, c = 10.531 Å and β = 107.26° (Abellán-López et al., Acta Crystallographica E, 2012; COD 2235918). The relaxed volume is 1.8% smaller. In the measured cell, the relaxed fractional coordinates put every atom but H within 0.05 Å of its measured place, and every H within 0.15 Å. A measured place of H is often rough, above all where it was found with X-rays, which hardly see H and put it too near the atom that it is bonded to.", "Measured: volume 10.84 Å³/atom (100 K, diffraction)."], "structure": {"cell": {"a": 7.847, "b": 14.751, "c": 10.377, "beta": 106.82}, "sites": [["N", "8f", 0.1696, 0.0881, 0.3507], ["H", "8f", 0.0236, 0.1722, 0.1084], ["H", "8f", 0.0949, 0.3466, 0.661], ["H", "8f", 0.1027, 0.4669, 0.6848], ["H", "8f", 0.1431, 0.2311, 0.3409], ["H", "8f", 0.1306, 0.0692, 0.542], ["H", "8f", 0.171, 0.4796, 0.4783], ["H", "8f", 0.1854, 0.3603, 0.4597], ["H", "8f", 0.2267, 0.3945, 0.8153], ["Pd", "4e", 0, 0.9809, 0.25], ["C", "8f", 0.0573, 0.171, 0.3218], ["C", "8f", 0.1792, 0.4043, 0.7067], ["C", "8f", 0.2401, 0.0785, 0.4981], ["I", "8f", 0.2174, 0.1461, 0.8746]], "relaxed_in": "r²SCAN+rVV10", "before_relaxation": {"source": "a measured one from the Crystallography Open Database", "space_group": "C2/c", "cell": {"a": 7.927, "b": 14.691, "c": 10.531, "beta": 107.26}, "sites": [["N", "8f", 0.1683, 0.0889, 0.3496], ["H", "8f", 0.0175, 0.1754, 0.1192], ["H", "8f", 0.1045, 0.3529, 0.6625], ["H", "8f", 0.1129, 0.4603, 0.6896], ["H", "8f", 0.1344, 0.2269, 0.3368], ["H", "8f", 0.1416, 0.0709, 0.5341], ["H", "8f", 0.1816, 0.4733, 0.4824], ["H", "8f", 0.1947, 0.3654, 0.4664], ["H", "8f", 0.2251, 0.3922, 0.8016], ["Pd", "4e", 0, 0.982, 0.25], ["C", "8f", 0.0573, 0.1725, 0.3206], ["C", "8f", 0.1807, 0.4035, 0.7057], ["C", "8f", 0.2395, 0.0795, 0.4962], ["I", "8f", 0.2115, 0.1446, 0.8738]]}}, "notes_on_the_results": {"notes": ["The strongest bonds, judged by their lengths, form separate PdC₆N₂H₁₆I₂ groups, and the shortest contact between those is H–H at 2.24 Å. Between atoms other than H it is C–C at 3.19 Å.", "The formation energy is relative to N₂ molecules, H₂ molecules, fcc Pd (ferromagnetic in r²SCAN+rVV10, unlike the real metal; the moments lower that metal by about 10 meV per Pd atom), graphite and solid I₂.", "The relaxed crystal is itself among the listed phases, and the Materials Project or the COD lists a sample in its space group.", "No moments survive from a start with parallel spins.", "The band gap is direct, at Γ.", "In our tests on crystals of molecules, so narrow a gap in r²SCAN+rVV10 was typically 25 to 40% narrower than HSE06's."]}, "run_times": {"relaxation_and_ground_state": ["The learned potential PET-MAD, first guess at the structure, which DFT may not use (54 atoms): 30 s on 4 vCPUs (AMD EPYC).", "r²SCAN+rVV10 single point, 2 runs (54 atoms): 11 s (12 k-points) and 26 s (18 k-points, spin-polarised) on 16 vCPUs (Intel Xeon).", "r²SCAN+rVV10 relaxation, 2 runs (54 atoms): 14 s (18 k-points, 10 steps) and 33 s (80 k-points, 2 steps) on 16 vCPUs.", "r²SCAN+rVV10 single point with band energies, 2 runs (54 atoms, 18 k-points): 14 s (bands at 5 k-points) and 31 s (bands at 52 k-points) on 16 vCPUs (Intel Xeon).", "r²SCAN+rVV10+SOC single point with band energies (54 atoms, 12 k-points, bands at 11 k-points): 35 s on 16 vCPUs (Intel Xeon).", "Together these used 46 vCPU-minutes."]}}